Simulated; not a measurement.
{"formula": "Sc2AuZn", "space_group": "P4/mmm", "property": "surface energy and work function", "of": {"face": "(0 0 1)", "terminations": ["AuZn, with 2 Sc at 1.69 Å beneath it as cut", "2 Sc, with AuZn at 1.69 Å beneath it as cut"]}, "method": {"name": "r²SCAN on a slab", "program": "dft", "known_error": "In our r²SCAN tests, work functions were 0.2 eV too low on average and up to 0.7 (37 faces of 16 crystals), and five elements' mean surface energies within 21% of measurement; compounds' are untested."}, "notes": ["The surface stress is rough: in our test on one face of a metal, it went from 0.8 to 1.9 N/m with the mesh and the thickness.", "The cut breaks 17.9 Sc–Au (2.91 Å), 17.9 Sc–Zn (2.91 Å), 8.9 Sc–Sc (3.38 Å) and 4.5 Au–Au (3.38 Å) bonds per nm², for the two new faces together.", "The slab's two sides differ, so its energy and stress are their means, and any pair of numbers is in the order of the terminations.", "The slab is bare and stoichiometric. A learned potential (PET-OMat) chose its cut and starting positions, from which r²SCAN relaxed it, with its middle held. A reconstruction may have been missed, and no other thickness was tried.", "The values leave out spin–orbit coupling."], "caution": "The crystal's structure or ground state is in some doubt; see the notes after the results.", "structure": {"cell": {"a": 4.728, "c": 3.377}, "sites": [["Sc", "2e", 0, 0.5, 0.5], ["Au", "1a", 0, 0, 0], ["Zn", "1c", 0.5, 0.5, 0]], "relaxed_in": "r²SCAN", "starting_structure": "a calculated one from the Open Quantum Materials Database", "slab": {"atoms": 20, "thickness_A": 16.9, "surface_cell": {"a": 4.73, "b": 4.73, "gamma": 90.0}}}, "values": {"mean_surface_energy_J_per_m2": 1.67, "work_function_eV": [4.34, 3.49], "mean_tensile_surface_stress_averaged_over_directions_N_per_m": 1.3, "outer_atoms_move_out_from_slab_middle_A": [{"Au": -0.14, "Zn": 0.02}, {"Sc": -0.07}]}, "ground_state": {"method": "r²SCAN", "program": "dft", "energy_above_hull_meV_per_atom": 0, "magnetic_order": "none"}, "notes_on_the_results": {"notes": ["The remaining notes are on the crystal's structure and ground state.", "Learned potentials relaxed some other structures of this formula and put them higher, and DFT didn't calculate them, so one may still be lower."]}, "run_times": {"this_property": ["The learned potential PET-OMat, first guess at the structure, which DFT may not use (4 atoms): 19 s on 4 vCPUs (AMD EPYC).", "The learned potential PET-OMat, screening and relaxations of candidate slabs, 3 runs (at most 112 atoms): from 25 s (1 face) to 1.7 min (13 faces) on 16 vCPUs, summing to 2.6 min.", "r²SCAN relaxation in a fixed cell, 3 runs (cell with vacuum, 4 steps): from 13 s (12 atoms, 88 k-points) to 55 s (20 atoms, 66 k-points) on 16 vCPUs, summing to 86 s.", "r²SCAN single point, 4 runs: from 27 s (4 atoms, 2,880 k-points) to 2.7 min (12 atoms, 192 k-points, cell with vacuum) on 4 vCPUs (Intel Xeon), summing to 5.1 min.", "r²SCAN single point, 2 runs (20 atoms, 144 k-points, cell with vacuum): 53 to 83 s each on 16 vCPUs (Intel Xeon).", "Together these used 2.0 vCPU-hours.", "These runs were for 3 cuts of its faces together."]}}